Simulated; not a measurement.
{"formula": "TaRh2Zn", "space_group": "I4/mmm", "property": "orbital make-up of the electronic states", "method": {"name": "r²SCAN, with Löwdin's projections of the states", "program": "our DFT code", "known_error": "In our tests on 61 crystals, our DFT code and VASP agreed within 0.05 eV on a centre and 1 point on a share nine times in ten, but another choice of orbitals often changes a share by 10 to 60% of itself, and typically moves a centre by 0.1 eV, or by 0.3 for an early metal's d and 0.7 for a metal's p."}, "notes": ["Our DFT code projects the states on free atoms' orbitals, made orthogonal by Löwdin's method, and our own script averages over energy, so counts and shares are approximate.", "A shell's centre is the mean energy of the middle 80% of its filled states, over all its element's atoms, and its marks are the means around their 10% and 90% points. Its count includes its share of the bonds, so a formally empty shell has one too.", "In our tests against measurement (in arXiv:1505.05245 and arXiv:2007.11150), r²SCAN put the d states of Zn and Cd 1.6 to 3.2 eV too high.", "Energies are from the Fermi level, and states are counted down to −12 eV, or −17 for Ta 5d and Zn 3d. A shell may have gaps between its marks, so its centre is a mean and needn't be a level. Weight in a distant band can pull a mark far out, and the centre too.", "Densities of states are of both spins, and are converged to about 5%, except beside narrow peaks and in dips. Those at the Fermi level are averaged over about 0.1 eV, so beside a steep edge they take in its tail.", "The rest of the states lies in shells that aren't named, such as most elements' outer s, or in no orbital, as between the atoms. Most metals' empty p shells aren't projected on, so their neighbours' counts and shares take in part of that weight.", "These states are calculated without spin–orbit coupling, which would split Ta 5d."], "values": {"filled_shells": {"Ta 5d": {"electrons_per_atom": 3.9, "centre_eV": -3.4, "lower_mark_eV": -6.1, "upper_mark_eV": -0.9}, "Rh 4d": {"electrons_per_atom": 8.4, "centre_eV": -3.2, "lower_mark_eV": -5.2, "upper_mark_eV": -1.5}, "Zn 3d": {"electrons_per_atom": 9.9, "centre_eV": -7.48, "lower_mark_eV": -7.6, "upper_mark_eV": -6.7}}, "states_at_the_fermi_level_per_eV_per_atom": 0.28, "mean_states_per_eV_per_atom_in_ranges_from_the_fermi_level": {"−1.5 to 0 eV": 0.48, "−0.3 to 0 eV": 0.29, "0 to 0.3 eV": 0.31, "0 to 1.5 eV": 0.56}, "shares_at_the_fermi_level_percent": {"Rh 4d": 39, "Ta 5d": 38, "Zn 3d": 1, "the rest": 22}, "states_at_the_fermi_level_per_eV_per_atom_of_its_element": {"Ta 5d": 0.43, "Rh 4d": 0.22, "Zn 3d": 0.008}}, "structure": {"cell": {"a": 4.097, "c": 6.914}, "sites": [["Ta", "2a", 0, 0, 0], ["Rh", "4d", 0, 0.5, 0.25], ["Zn", "2b", 0, 0, 0.5]], "relaxed_in": "r²SCAN", "starting_structure": "a calculated one from the Open Quantum Materials Database"}, "ground_state": {"method": "r²SCAN", "program": "our DFT code", "energy_above_hull_meV_per_atom": 0, "magnetic_order": "none"}, "notes_on_the_results": {"notes": ["Within 1.5 eV of the Fermi level the density of states, per eV and atom and averaged over about 0.1 eV, is highest (1.10) at +1.10 eV. It stays above half of that from +0.73 to +1.38 eV. Within 1.5 eV of the Fermi level it is lowest (0.28) at −0.05 eV."]}, "run_times": {"this_property": ["Our DFT code, r²SCAN single point with density of states (4 atoms, 10×10×10 k-mesh, 19×19×19 k-mesh for the density of states): 26 s on 4 vCPUs (AMD EPYC)."]}}